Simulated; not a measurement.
{"film": "amorphous In–Ga–Zn oxide (In:Ga:Zn = 1:3:6)", "defect": "one H in an oxygen vacancy", "method": "Plane-wave PAW DFT in VASP 6.6.1, with the potentials In_d, Ga_d_GW, Zn, O and H, at 450 eV, in a periodic amorphous cell of about 72 metal atoms, made self-consistent at the one k-point (¼, ¼, ¼). Each run begins with a rough one in PBEsol, which in a charged cell gives a BRMIX warning, as it starts from neutral atoms. Every run is a single point at a structure that r²SCAN relaxed in our DFT code, in a cell that a learned potential had quenched. A defect's structure is a minimum from a search about one site. It needn't be the lowest there, nor its charge the stable one. The cell has one defect for about 100 O, and a uniform background cancels any charge. Its O are matched to the perfect film's by the least movement, which also names any vacant site, and a distance from the defect is from the nearest of that site and its H. r²SCAN and LAK are meta-GGAs, and HSE06 is a screened hybrid. A shift is a core electron's binding energy, as XPS sees it, less its element's mean in the perfect cell. An initial-state shift has no hole, and is that of the depth of r²SCAN's 1s level, for the metals too. A shift with the hole comes from the cost in total energy of taking an electron from one atom's O 1s, In 3d, Ga 2p or Zn 2p shell and out of the cell, while the valence electrons relax, without spin, and the atoms and the other core electrons are held. That cost less the 1s level's depth is set against its mean over eight O, or two atoms of that metal, drawn at random from the perfect cell, and the difference is added to the initial-state shift. A defect's cell is aligned with the perfect one on the levels of the half of the atoms that lie furthest from the defect. The atoms described are any hydroxyl's O, the nearest metal to any H on metal and, where electrons are trapped, the nearby metal or pair of metals whose spheres gain most s electrons in r²SCAN. Beside an H, those must also match the metals that hold the electrons in our DFT code. If that leaves no O or no metal, the most changed one is added, which is that within 4 Å whose 1s level the defect moves most, up or down. In, Ga and Zn count as bonded to O within 2.65, 2.35 and 2.5 Å, and to H within 2.45, 2.2 and 2.25, and H to O within 1.3.", "film's_making": "The film is modelled by 8 cubic, periodic and stoichiometric cells of 154 atoms, with no surface and no hydrogen of their own. A learned potential cooled each from a melt, at 10 K/ps from 1,900 to 700 K, at no pressure. r²SCAN relaxed the cells to zero pressure, though a cube keeps a shear stress of about 1 GPa, and aged them: it put a vacancy (neutral, and +2) or a proton at each O, or a hydride beside each metal atom, relaxed, undid that and relaxed again, and kept any form that was over 0.04 eV lower with no O–O or metal–metal bond. A wider search can still find lower ones. A sputtered or ALD film isn't made so, and its structure may differ.", "known_errors": "An initial-state shift can have the wrong sign beside a defect: in our first 450 or so defects, r²SCAN's hole added 0.4 to 1.0 eV at a hydroxyl, and took 0.3 to 1.0 eV from a metal with trapped electrons, 0.2 ± 0.1 from a hydride's metal and 0.1 ± 0.2 from an O beside a vacancy. Beside a charged defect that was alone, with no free carriers, the shifts would be roughly 0.2 eV higher for each positive charge and lower for each negative one, which can be 100% of them, and that isn't added. The few drawn atoms leave the zero of the shifts with a hole unsure by about 0.04 eV, or 8% of a shift of 0.5 eV. In five defects' cells, a cutoff of 600 eV or four k-points moved r²SCAN's shifts by at most 0.01 eV, or 2% of their mean size. Between gases, such shifts were within about 5% of those of PySCF with all electrons, though each metal had only two or three gases. No larger cell was tried, and no second code has repeated a film.", "lab_check": "Against hydroxyls' measured O 1s shifts in eight crystalline hydroxides and oxyhydroxides, r²SCAN's were 14% (0.16 eV) off on average, mostly too small, which passes our bar of 25%. LAK's and HSE06's were 12% off. In amorphous InGaZnO₄, ZnGa₂O₄ and ZnAl₂O₄, seven separations of O 1s from a metal's line, less the same in that metal's own oxide, were 92% (0.23 eV) off in r²SCAN, which misses that bar, though the sources themselves scatter by 0.1 to 0.3 eV. The shifts of metal–metal bonds in GaSe and InSe had the right sign and were 33% too small, but are too few for a test. No shift at a vacancy or a hydride was checked.", "series": "XPS shifts: single H atoms in oxygen vacancies in amorphous In–Ga–Zn oxide (In:Ga:Zn = 1:3:6)", "cell": {"name": "cell 6, site 124", "atoms_with_no_defect": "In7 Ga21 Zn42 O84", "side_Å": 12.43, "film's_density_g/cm³": 5.44}, "charge": "+1", "hydrogen_is": "H on metal", "metals_about_the_vacant_site_in_the_perfect_film": "GaZn2", "atoms_within_4_Å_of_the_defect_or_described_below,_by_their_numbers_in_this_cell,_xyz_in_Å": "the vacant site: 0.01 0.13 -0.26; H 153: 0.00 0.00 0.00; Ga 7: 1.45 -0.87 0.18; Zn 31: -1.54 0.55 0.52; O 114: 2.41 -0.13 -1.28; O 148: -0.13 -2.27 1.51; Ga 21: 2.01 1.61 -1.63; O 99: 2.35 -0.17 1.61; O 132: -2.60 1.23 -0.93; Zn 61: -1.41 1.30 -2.52; O 74: -2.45 -0.96 1.38; O 141: 0.59 1.67 -2.77; O 152: 1.76 2.61 -0.10; O 116: 1.86 -2.57 -0.27; O 77: -1.70 1.88 1.97; Zn 46: 2.36 1.72 1.59; O 117: -1.04 -0.45 -3.39; Zn 49: -1.22 -1.34 2.84; Zn 51: -2.04 -2.74 0.71; O 147: -1.62 -3.05 -1.20; Zn 40: 0.25 -3.64 -0.43; Ga 14: -0.44 1.63 3.27; Zn 50: 0.77 0.10 -3.95; O 138: -0.10 -0.14 3.86; Zn 59: -0.93 -2.44 -3.08; O 92: 1.16 2.38 2.92; Zn 48: 0.32 4.07 0.07; O 110: -0.78 3.82 -1.54", "atoms": [{"line": "O 1s of atom 114", "is": "the most changed O within 4 Å", "neighbours_(and_how_many_O_each_metal_has)": "Ga at 1.82 Å (4 O), Ga at 1.90 Å (3 O), Zn at 1.97 Å (4 O)", "from_the_defect_Å": 2.62, "in_the_perfect_film": "Ga at 1.82 Å (4 O), Ga at 1.91 Å (4 O), Zn at 1.95 Å (4 O)", "moved_from_there_Å": 0.26, "initial-state_shift_in_r²SCAN_eV": -0.18, "of_which_the_change_from_the_perfect_film_eV": 0.21, "shift_with_the_hole_eV": {"r²SCAN": -0.07, "LAK": -0.06, "HSE06": -0.07}}, {"line": "Ga 2p of atom 7", "is": "the nearest metal to an H on metal", "neighbours": "O at 1.82, 1.83 and 1.90 Å; H at 1.70 Å; nearest metal Zn at 3.08 Å", "from_the_defect_Å": 1.7, "in_the_perfect_film": "O at 1.82, 1.82, 1.85 and 1.91 Å; nearest metal Ga at 3.00 Å", "moved_from_there_Å": 0.11, "initial-state_shift_in_r²SCAN_eV": 0.05, "of_which_the_change_from_the_perfect_film_eV": 0.65, "shift_with_the_hole_eV": {"r²SCAN": -0.14, "LAK": -0.16, "HSE06": -0.13}}], "other_atoms_within_4_Å": {"columns": "the atom (and its neighbours), its distance from the defect in Å, its initial-state shift in r²SCAN, and the change in that from the perfect film, in eV", "rows": ["Zn 31 (3 O and 1 H, was 4 O) 1.72 0.56 0.82", "O 148 (GaZn3) 2.73 -0.13 0.14", "Ga 21 (4 O) 2.85 -0.22 0.12", "O 99 (GaZn2) 2.86 -0.26 0.09", "O 132 (Zn4) 2.90 0.13 0.13", "Zn 61 (4 O) 2.91 0.43 0.49", "O 74 (Zn4) 2.97 0.04 0.12", "O 141 (GaZn3) 3.00 0.06 0.03", "O 152 (InGaZn2) 3.04 0.21 0.09", "O 116 (GaZn2) 3.19 -0.36 0.08", "O 77 (InGaZn) 3.21 0.31 0.06", "Zn 46 (4 O) 3.32 -0.22 0.02", "O 117 (Zn4) 3.35 0.06 -0.01", "Zn 49 (4 O) 3.37 0.44 0.08", "Zn 51 (4 O) 3.49 0.39 0.10", "O 147 (GaZn3) 3.65 0.49 0.04", "Zn 40 (5 O) 3.68 0.32 0.05", "Ga 14 (4 O) 3.68 0.35 0.00", "Zn 50 (4 O) 3.77 0.01 0.05", "O 138 (Ga2Zn2) 3.87 1.09 0.04", "Zn 59 (4 O) 3.93 0.28 0.06", "O 92 (GaZn2) 3.94 -0.07 -0.05", "Zn 48 (4 O) 3.96 0.39 0.04", "O 110 (Zn4) 3.98 -0.21 0.08"]}, "initial-state_shifts_in_r²SCAN_of_the_cell's_83_O": {"mean_change_from_the_perfect_film_of_the_14_within_4_Å_eV": 0.08, "greatest_eV": {"here": 1.09, "at_the_same_sites_in_the_perfect_film": 1.05}, "number_over_+0.8_eV": {"here": 3, "at_the_same_sites_in_the_perfect_film": 3}}, "rough_addition_to_the_shifts_beside_the_defect_if_it_were_alone,_with_no_background_or_free_carriers,_as_a_point_charge_in_the_film's_calculated_static_permittivity_eV": 0.23, "mean_seconds_for_one_hole_on_16_vCPUs,_with_the_last_two_starting_from_r²SCAN's_orbitals": {"the start in PBEsol": 205, "r²SCAN": 262, "LAK": 311, "HSE06": 1930}, "run_times": ["r²SCAN ground state, with core levels and field gradients, in VASP, 2 runs (154 atoms): 434 to 479 s each on 16 vCPUs (Intel Xeon).", "single points with a core hole in r²SCAN, then LAK, then HSE06, in VASP, 2 runs (154 atoms): 2,476 to 2,942 s each on 16 vCPUs (AMD EPYC).", "LAK ground state, with core levels and field gradients, in VASP (154 atoms): 483 s on 16 vCPUs (Intel Xeon).", "HSE06 ground state, with core levels and field gradients, in VASP (154 atoms): 2,555 s on 16 vCPUs (Intel Xeon)."]}